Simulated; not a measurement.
{"formula": "SrNiO3", "space_group": "P6_3mc", "property": "core-level binding energy in X-ray photoemission", "of": {"line": "Ni 2p3/2"}, "method": {"name": "HSE06 without the valence electrons' spin–orbit coupling, with a core electron taken out of one atom in a supercell of 60 atoms, and the valence electrons relaxed (ΔSCF)", "program": "dft", "known_error": "In our tests without moments, this calculation in HSE06 put 15 measured lines of elements past Ti too low by 0.4 to 2.8 eV, so only differences between one element's crystals should be set against measurements."}, "notes": ["The hole leaves the supercell charged. The DFT code adds 0.42 eV for its periodic images, with the electrons' permittivity of 4.5 to 8.0 that it gives in r²SCAN.", "Counted from the valence band's top, an energy tells as much of that top as of the atom's charge, and a spectrum that is counted from the Fermi level would lie higher.", "The energies are the calculation's own, with no measured line to set their scale. In the supercell, the DFT code's search for a lower state of the electrons was off. Satellites, vibrations and surfaces are left out.", "The remaining notes are on the crystal's structure and ground state.", "In a compound of low-spin Fe, Co or Ni without moments, the gap in r²SCAN+U can be too wide as well as too narrow."], "caution": "The crystal's structure or ground state is in some doubt; see the notes after the results.", "values": {"binding_energy_from_the_valence_band_top_eV": 852.93, "counted_from": "the valence band's top"}, "structure": {"cell": {"a": 5.386, "c": 4.765}, "sites": [["Sr", "2b", "1/3", "2/3", 0], ["Ni", "2a", 0, 0, 0.1888], ["O", "6c", 0.1532, 0.8468, 0.4371]], "relaxed_in": "r²SCAN+U (U = 2.4 eV on Ni)", "starting_structure": "a calculated one from the Alexandria database"}, "ground_state": {"method": "r²SCAN+U", "program": "dft", "energy_above_hull_meV_per_atom": 16, "magnetic_order": "none"}, "notes_on_the_results": {"notes": ["The same calculation in plain r²SCAN gives 858.04 eV. Part of that difference is the core's own, and alike in all of the element's crystals.", "The remaining notes are on the crystal's structure and ground state.", "The crystal lies 16 meV per atom above another structure of this formula, one from our own calculations in space group Pnma."]}, "run_times": {"this_property": ["HSE06 single point (10 atoms, 162 k-points): 28 s on 16 vCPUs (AMD EPYC).", "r²SCAN DFPT permittivity and Born charges with their ground state (10 atoms, 6×6×6 k-mesh, further k-points of its own for the field's response): 13 s on 16 vCPUs (AMD EPYC).", "pydefect, image-charge correction: 1 s on 4 vCPUs (Intel Xeon).", "HSE06 ΔSCF core-level binding energy from a ground state and a spin-polarised core-hole run (60 atoms, 3×3×3 k-mesh): 40 min on 32 vCPUs (AMD EPYC).", "r²SCAN+U single point (10 atoms, 162 k-points): 7 s on 4 vCPUs (AMD EPYC).", "r²SCAN single point (10 atoms, 162 k-points): 8 s on 4 vCPUs (AMD EPYC).", "r²SCAN ΔSCF core-level binding energy from a ground state and a spin-polarised core-hole run (60 atoms, 3×3×3 k-mesh): 2.8 min on 16 vCPUs (AMD EPYC).", "Together these used 22 vCPU-hours."]}}